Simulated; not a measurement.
{"material": "amorphous Si₃₉Ge₂₆Te₃₅", "family": "infrared chalcogenide glasses", "design": {"base": "Te", "second": "Ge", "second_percent": 26, "third": "Si", "third_percent": 39, "fourth": null, "fourth_percent": 0}, "nominal_atomic_percent": {"Ge": 26.0, "Si": 39.0, "Te": 35.0}, "method": "One cell of this glass, which learned potentials quenched from the melt and DFT then relaxed. One cell's values scatter about the glass's. The melts were cooled under a load, which was chosen to bring six trial glasses near their measured densities. So fast a quench leaves more disorder than a real glass has, and the composition may really crystallise or unmix. VASP then calculated the cells in r²SCAN+rVV10 at one k-point, without spin. A cell counts as relaxed if no force is over 0.15 eV/Å. A learned potential proposes how the ions follow a strain or a field, and directions in which it slides are pinned. That can leave one cell's modulus a fifth too high. The moduli are Voigt's averages, an upper bound. Neighbours are counted within 0.4 Å of the sum of their covalent radii but not across four-membered rings, and their means are over the atoms. The mean bond length averages each kind of bond's median. The formation energy is from the elements' crystals and molecules, whose runs had their own cutoff and k-meshes, with no correction. The electrons' responses are plain r²SCAN's. The spectrum is of independent electrons on a finer mesh, with the empty bands raised by HSE06's shift. Tauc's line is fitted where α is 100,000 to 400,000 per cm. The index is at 1550 nm, from that spectrum alone. The index leaves out the defects' absorption, below the Tauc gap or under 0.25 eV in r²SCAN. A nearly gapless cell's index can be a fifth from the others'.", "check_against_measurements": {"summary": "Against measurements on chalcogenide films and glasses, this method's mean error, and its root-mean-square error in a change, were: density 3% low and 4% (32 cases, and 1 with no value); Young's modulus 14% low and 20% (32 cases); index 7% high and 11% (18 cases); dielectric constant κ 4% high and 24% (8 cases, and 2 with no value); Tauc gap 22% low and 29% (27 cases). Over amorphous materials of all sorts, they were 1% high and 2% for 50 bond lengths, and 1% high and 13% for 53 coordination numbers. Between like materials the Tauc gap did no better than predicting no change. There were too few cases to judge dielectric constant κ. No formation energy or thermal conductivity was compared.", "properties": {"density": {"bar": "met", "least_change_taken_as_resolved": "10%"}, "Young's modulus": {"bar": "missed, with an error in a change of 20%, against a bar of 13% and 44% for predicting no change", "least_change_taken_as_resolved": "22%"}, "refractive index": {"bar": "missed, with an error in a change of 11%, against a bar of 3.5% and 22% for predicting no change", "least_change_taken_as_resolved": "13%"}, "mean bond length": {"bar": "missed, with an error in a change of 2.7% among films, against a bar of 2% and 22% for predicting no change", "least_change_taken_as_resolved": "4%"}, "mean coordination number": {"bar": "missed, with an error in a change of 13% (15% among films), against a bar of 10% and 69% for predicting no change", "least_change_taken_as_resolved": "17%"}}, "failed": {"Tauc gap, between like materials": "an error in a change of 29%, against a bar of 9% and 24% for predicting no change"}}, "atoms_in_the_cell": {"Ge": 26, "Si": 39, "Te": 35}, "density_g_per_cm3": 4.46, "youngs_modulus_gpa": 45.834, "mean_coordination": 3.28, "mean_bond_length_angstrom": 2.505, "formation_energy_ev_per_atom": 0.102, "refractive_index": 4.137, "tauc_gap_ev": 0.794, "bulk_modulus_gpa": 32.495, "shear_modulus_gpa": 18.117, "hse06_gap_between_levels_at_gamma_ev": 0.582, "failures": ["It gave no response to a field. Its ε∞ was very uneven or far too large, as a level in the gap can make it, and is left out."], "structure_from_the_learned_potential": {"cubic_cell_side_angstrom": 14.044, "positions_angstrom": {"Ge": [[3.827, 5.671, 7.774], [5.525, 12.176, 4.729], [5.552, 11.24, 8.341], [5.314, 1.991, 7.709], [13.703, 1.48, 10.366], [2.385, 10.145, 1.669], [4.389, 8.965, 2.728], [2.19, 6.326, 10.714], [1.957, 1.566, 3.56], [9.516, 7.869, 13.706], [4.312, 6.172, 12.035], [0.103, 8.918, 2.078], [0.494, 7.448, 12.173], [10.815, 12.792, 12.598], [8.816, 6.186, 9.976], [3.917, 8.125, 8.019], [0.638, 10.132, 6.615], [1.534, 4.809, 8.674], [7.432, 8.326, 10.1], [4.614, 13.437, 2.848], [12.906, 8.783, 5.44], [2.495, 12.685, 1.664], [7.566, 4.946, 6.501], [7.335, 4.183, 9.949], [5.946, 4.305, 11.948], [6.27, 9.977, 4.062]], "Si": [[5.497, 7.26, 1.478], [12.429, 7.583, 10.864], [11.256, 3.867, 0.728], [2.486, 8.553, 9.837], [5.612, 8.227, 11.786], [7.24, 13.467, 5.734], [7.731, 3.108, 0.81], [5.268, 0.044, 13.334], [13.037, 0.492, 0.707], [7.29, 12.803, 7.986], [0.457, 9.384, 8.888], [3.099, 8.093, 4.509], [2.942, 9.542, 6.316], [3.829, 9.695, 11.357], [8.506, 2.086, 9.641], [8.987, 10.222, 10.354], [8.11, 4.074, 2.937], [2.962, 1.485, 7.501], [9.202, 11.555, 8.407], [9.081, 7.742, 2.095], [2.534, 13.187, 7.392], [9.728, 2.223, 14.017], [7.291, 6.354, 2.801], [7.143, 8.845, 6.045], [6.137, 8.951, 8.144], [6.829, 6.702, 5.099], [6.691, 0.603, 9.306], [6.321, 1.556, 5.585], [11.173, 9.563, 11.22], [11.172, 6.006, 13.75], [10.249, 1.67, 8.03], [10.481, 4.312, 2.89], [7.968, 3.089, 5.084], [9.854, 1.845, 5.666], [4.068, 11.602, 6.531], [13.371, 2.819, 0.533], [5.859, 4.326, 8.078], [4.436, 11.754, 10.394], [5.972, 13.336, 11.202]], "Te": [[10.501, 14.037, 1.083], [5.366, 2.529, 13.975], [11.049, 13.327, 8.596], [11.32, 10.01, 13.712], [4.909, 1.94, 3.494], [13.539, 13.178, 12.767], [1.514, 2.78, 5.913], [4.304, 5.871, 5.065], [12.996, 10.974, 10.156], [2.763, 13.896, 13.376], [3.615, 5.918, 0.498], [9.518, 13.561, 4.687], [2.158, 12.651, 9.835], [0.335, 12.715, 6.32], [13.099, 7.293, 8.472], [12.341, 10.359, 3.339], [11.839, 2.871, 4.485], [2.325, 2.399, 9.792], [13.631, 6.527, 0.398], [8.554, 10.147, 2.768], [7.847, 5.277, 13.524], [0.771, 7.174, 4.08], [0.137, 13.528, 2.728], [10.974, 6.73, 3.499], [7.906, 11.852, 12.061], [12.365, 2.953, 8.417], [9.74, 5.875, 7.532], [6.497, 12.9, 1.112], [1.892, 9.811, 13.07], [0.933, 3.676, 2.273], [10.153, 1.568, 11.595], [0.063, 3.474, 12.246], [9.504, 9.842, 6.51], [6.435, 9.067, 13.993], [11.232, 5.346, 11.235]]}}, "structure_relaxed_by_dft": {"cubic_cell_side_angstrom": 14.05, "positions_angstrom": {"Ge": [[3.835, 5.678, 7.8], [5.583, 12.167, 4.751], [5.573, 11.215, 8.382], [5.36, 1.965, 7.718], [13.811, 1.367, 10.328], [2.511, 10.261, 1.849], [4.454, 8.966, 2.809], [2.059, 6.311, 10.743], [2.031, 1.892, 3.128], [9.41, 7.835, 13.676], [4.189, 6.172, 12.021], [0.206, 9.016, 2.071], [0.342, 7.677, 12.038], [10.863, 12.702, 12.55], [8.722, 6.166, 9.961], [3.903, 8.122, 8.079], [0.66, 10.156, 6.609], [1.539, 4.894, 8.632], [7.41, 8.32, 10.157], [4.629, 13.509, 2.954], [12.894, 8.909, 5.321], [2.555, 12.778, 1.764], [7.578, 4.933, 6.507], [7.26, 4.157, 10.01], [5.822, 4.288, 12.0], [6.358, 9.977, 4.084]], "Si": [[5.485, 7.22, 1.54], [12.319, 7.472, 10.721], [11.139, 3.821, 0.652], [2.467, 8.576, 9.921], [5.567, 8.194, 11.823], [7.336, 13.437, 5.766], [7.672, 3.101, 0.837], [5.302, 0.06, 13.374], [13.076, 0.499, 0.68], [7.305, 12.793, 8.007], [0.474, 9.379, 8.885], [3.096, 8.095, 4.547], [2.962, 9.545, 6.34], [3.836, 9.745, 11.437], [8.511, 2.108, 9.662], [8.962, 10.225, 10.37], [8.131, 4.059, 2.946], [3.009, 1.489, 7.376], [9.201, 11.551, 8.442], [9.095, 7.707, 2.082], [2.603, 13.202, 7.372], [9.627, 2.136, 14.034], [7.309, 6.33, 2.817], [7.197, 8.859, 6.096], [6.13, 8.917, 8.178], [6.886, 6.72, 5.113], [6.727, 0.594, 9.329], [6.47, 1.525, 5.653], [11.116, 9.485, 11.142], [11.046, 5.949, 13.663], [10.272, 1.699, 8.042], [10.496, 4.296, 2.849], [8.053, 3.091, 5.092], [9.941, 1.883, 5.681], [4.117, 11.587, 6.549], [13.249, 2.832, 0.389], [5.859, 4.322, 8.086], [4.469, 11.767, 10.426], [6.026, 13.346, 11.236]], "Te": [[10.526, 13.961, 1.03], [5.281, 2.505, 0.058], [11.032, 13.338, 8.624], [11.276, 9.955, 13.648], [5.015, 1.949, 3.645], [13.588, 13.017, 12.858], [1.564, 2.701, 5.691], [4.369, 5.888, 5.069], [12.917, 10.946, 10.07], [2.784, 13.942, 13.415], [3.575, 5.945, 0.545], [9.649, 13.551, 4.781], [2.193, 12.637, 9.804], [0.399, 12.747, 6.29], [13.091, 7.315, 8.326], [12.508, 10.608, 3.239], [11.919, 2.887, 4.441], [2.323, 2.424, 9.681], [13.468, 6.625, 0.205], [8.666, 10.126, 2.809], [7.758, 5.259, 13.539], [0.768, 7.182, 4.163], [0.249, 13.825, 2.82], [10.935, 6.7, 3.567], [7.866, 11.771, 12.148], [12.517, 2.815, 8.356], [9.79, 5.706, 7.605], [6.454, 12.866, 1.188], [2.085, 9.82, 13.278], [0.581, 3.923, 2.174], [10.105, 1.521, 11.608], [13.951, 3.488, 12.107], [9.599, 9.661, 6.708], [6.363, 9.039, 14.041], [11.009, 5.275, 11.12]]}}, "run_times": ["melt and quench on a learned NEP in LAMMPS, and an anneal on PET-MAD-S 1.6, 6 runs (100 atoms): 785 to 967 s each on 4 vCPUs (AMD EPYC, Intel Xeon).", "r²SCAN+rVV10 relaxation in VASP, 6 runs (100 atoms): 407 to 689 s each on 16 vCPUs (AMD EPYC, Intel Xeon).", "r²SCAN response to a field in VASP, 4 runs (100 atoms): 1,104 to 3,475 s each on 16 vCPUs (AMD EPYC, Intel Xeon).", "r²SCAN+rVV10 force constants in VASP, 4 runs (100 atoms): 455 to 588 s each on 16 vCPUs (AMD EPYC, Intel Xeon).", "r²SCAN+rVV10 elastic constants in VASP, 6 runs (100 atoms): 627 to 1,068 s each on 16 vCPUs (AMD EPYC, Intel Xeon).", "HSE06 levels in VASP, 4 runs (100 atoms): 101 to 179 s each on 16 vCPUs (AMD EPYC, Intel Xeon).", "r²SCAN optical spectrum in VASP, 4 runs (100 atoms): 308 to 549 s each on 16 vCPUs (AMD EPYC, Intel Xeon)."]}